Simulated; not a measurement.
{"reaction": "RhCp(CO)(PH3) → RhCp(PH3) + CO", "what": "Loss of CO from carbonyl(cyclopentadienyl)(phosphine)rhodium as a neutral molecule, in the gas", "ligands": {"Cp": "cyclopentadienyl", "CO": "carbonyl", "PH3": "phosphine"}, "about": "Each species is calculated as one uncharged molecule in vacuum, in its lowest form found, whatever its form in a real solid, liquid or vapour. Molecules are chosen to fill series, and some have never been made.", "series": ["Loss of CO from MCp(CO)(PH3) as a neutral molecule, in the gas", "Loss of CO from RhCp(CO)Z (Z neutral) as a neutral molecule, in the gas"], "method": {"program": "The DFT code, in Gaussian basis sets, with all electrons and scalar relativity (X2C).", "structures": "Shapes, conformers and spins were searched with the learned potential OrbMol-v2. The lowest few of each spin were then relaxed in PBE0-D3(BJ), which also gave the harmonic vibrations. That used x2c-TZVPPall on C and H, and the energies' basis on other atoms.", "energies": "Single points on those structures, each with a search for lower electronic states, in x2c-TZVPPall (quadruple zeta from K on) with added diffuse functions, and with no counterpoise correction. Open shells are unrestricted, and so is a singlet where that lowers it. Each species has the spin that is lowest in ωB97M-V, which is the main method. ωB97M(2) is a double hybrid. Its second-order term can fail badly for a partly filled d shell, above all in the first row.", "CCSD(T)": "On restricted Hartree–Fock orbitals, in x2c-TZVPPall, plus MP2's change on going to x2c-QZVPPall with added diffuse functions. Hf to Hg instead have cc-pwCVTZ-PP and cc-pwCVQZ-PP, with core potentials. The valence is correlated, with any shells just under it, and the rest is frozen. It isn't extrapolated to a complete basis.", "thermal_terms": "An ideal gas at 1 bar, of rigid rotors with PBE0-D3(BJ)'s unscaled harmonic vibrations. The entropy of modes under about 100 cm⁻¹ is damped by Grimme's formula. Only one conformer counts, so entropies and free energies of floppy molecules are rough. All the methods share these terms, and the spin–orbit shift.", "charges_and_bond_orders": "Intrinsic charges and spin populations come from the DFT code's own form of intrinsic atomic orbitals, and bond orders are Wiberg–Mayer indices in similar orbitals.", "spin_orbit_coupling": "Its shift is that of self-consistent two-component PBE0, in a triple-zeta basis with spin–orbit core potentials on heavy atoms. A light degenerate radical has its first-order lowering instead, and a free F, Cl or Br atom has its hydride's shift plus that lowering (an atom's from the DFT code's built-in PBE atom)."}, "check_against_measurements": "This reaction counts as unchecked, as the check had too few cases like it. On 25 measured binding enthalpies of neutral ligands (mostly CO on transition metals, and amines and ethers on group 13), ωB97M-V is off by a mean of 13 kJ/mol (12%), and misses the marks that were set beforehand.", "check_of_the_search": "Of 139 random reactions that were searched again, with 2.5 times the effort and other random starts, 0 of 263 species and 2 of 32 saddles came out over 4 kJ/mol lower. The largest fall in a barrier was 41 kJ/mol (13%). The reaction enthalpies moved by a mean of 0.1 kJ/mol (0.04%). That leaves out 1 whose repeat hadn't ended.", "doubts": ["Some of these results are doubtful; see the notes after them."], "products_less_reactants": {"enthalpy_at_298_K_kJ_per_mol": {"ωB97M-V": 217.4, "PBE0-D3(BJ)": 245.2, "r²SCAN-D4": 260.8, "ωB97M(2)": 255.4, "CCSD(T)": 243.2}, "agreement": "The 5 values agree on its sign. They span 43 kJ/mol, or 20% of ωB97M-V's.", "its_parts_kJ_per_mol": {"ωB97M-V electronic energy": 227.5, "spin–orbit shift": -1.0, "PBE0-D3(BJ) zero-point energy": -13.1, "heating to 298 K": 4.1}, "PBE0-D3(BJ)_entropy_at_298_K_J_per_mol_K": 168, "ωB97M-V_Gibbs_energy_at_1_bar_kJ_per_mol": {"298 K": 167, "500 K": 133, "700 K": 99}, "D3(BJ)_dispersion's_part_of_PBE0's_value_kJ_per_mol": 10.4}, "the_broken_bond_in_PBE0-D3(BJ)": {"ligand": "CO", "distances_Å": {"Rh–C": 1.823}, "bond_order": 1.13, "relaxed_force_constant_N_per_m": 367, "ligand's_intrinsic_charge_e": -0.17, "ligand's_Bader_charge_e": -0.22, "electronic_energy_to_part_the_unrelaxed_fragments_kJ_per_mol": 272, "their_relaxation_afterwards_kJ_per_mol": {"the rest": -13, "the ligand": -4}}, "ceilings_on_the_rate": {"method": "A rough ceiling, as no path was searched: the equilibrium constant, times the rate at which the two products would rejoin if every collision of hard spheres 5 Å across did so, and at most kT/h. A barrier to rejoining, a change of spin or the need to line up makes the real rate lower, perhaps by powers of ten. It's the forward rate alone, in the high-pressure limit, so a small molecule at a reactor's pressure can be far slower, and a surface far faster. The rates aren't checked against measurements, and an error of 10 kJ/mol changes one 8-fold at 300 °C. The methods share their entropies, whose error can be tenfold too, and isn't in the spread.", "200 °C": {"log10_of_the_rate_per_s": {"ωB97M-V": -5.3, "PBE0-D3(BJ)": -8.4, "r²SCAN-D4": -10.1, "ωB97M(2)": -9.5, "CCSD(T)": -8.1}, "spread_across_methods_in_powers_of_ten": 4.8, "in_ωB97M-V": {"set_by": "the products' parting", "ΔH_kJ_per_mol": 217, "log10_of_the_prefactor_of_exp(−ΔH/RT)_per_s": 18.7}}, "300 °C": {"log10_of_the_rate_per_s": {"ωB97M-V": -1.1, "PBE0-D3(BJ)": -3.7, "r²SCAN-D4": -5.1, "ωB97M(2)": -4.6, "CCSD(T)": -3.5}, "spread_across_methods_in_powers_of_ten": 4.0, "in_ωB97M-V": {"set_by": "the products' parting", "ΔH_kJ_per_mol": 216, "log10_of_the_prefactor_of_exp(−ΔH/RT)_per_s": 18.6}}, "400 °C": {"log10_of_the_rate_per_s": {"ωB97M-V": 1.8, "PBE0-D3(BJ)": -0.4, "r²SCAN-D4": -1.6, "ωB97M(2)": -1.2, "CCSD(T)": -0.2}, "spread_across_methods_in_powers_of_ten": 3.4, "in_ωB97M-V": {"set_by": "the products' parting", "ΔH_kJ_per_mol": 216, "log10_of_the_prefactor_of_exp(−ΔH/RT)_per_s": 18.5}}}, "species": [{"species": "RhCp(CO)(PH3)", "name": "carbonyl(cyclopentadienyl)(phosphine)rhodium", "formula": "C6H8OPRh", "spin": "singlet", "spins_tried": ["singlet", "triplet"], "starts_relaxed": {"by the learned potential": 30, "by DFT, until clearly higher": 4}, "in_PBE0-D3(BJ)": {"bonds_to_the_centre": [{"ligand": "Cp", "count": 1, "binds": "by 5 of its 5 possible donor atoms", "distances_Å": {"Rh–C": [2.238, 2.248, 2.265, 2.297, 2.3]}, "sum_of_those_bonds'_orders": 0.97, "ligand's_intrinsic_charge_e": -0.43}, {"ligand": "CO", "count": 1, "distances_Å": {"Rh–C": 1.823}, "bond_order": 1.13, "relaxed_force_constant_N_per_m": 367, "ligand's_intrinsic_charge_e": -0.17}, {"ligand": "PH3", "count": 1, "distances_Å": {"Rh–P": 2.203}, "bond_order": 0.7, "relaxed_force_constant_N_per_m": 217, "ligand's_intrinsic_charge_e": 0.24}], "angles_degrees": {"C–Rh–Cp": [139], "C–Rh–P": [88], "Cp–Rh–P": [133]}, "centre's_charge_e": {"intrinsic": 0.37, "Bader": 0.24}, "dipole_moment_D": 2.52, "highest_filled_level_eV": -5.44, "orbital_gap_eV": 4.53, "zero_point_energy_kJ_per_mol": 316.9, "entropy_at_298_K_J_per_mol_K": 419, "strongest_harmonic_infrared_bands_[cm⁻¹,km/mol]": [[797, 76], [1051, 211], [2070, 923], [2415, 113], [2460, 40]], "atoms_Å": "Rh 0.000 0.000 0.000; C 2.215 -0.403 -0.452; C 2.095 0.707 0.405; C 1.528 0.260 1.652; C 1.279 -1.116 1.551; C 1.634 -1.513 0.224; H 2.621 -0.404 -1.450; H 2.416 1.714 0.191; H 1.347 0.880 2.516; H 0.859 -1.751 2.315; H 1.567 -2.517 -0.165; C -1.116 1.436 -0.128; O -1.844 2.319 -0.226; P -1.558 -1.197 -0.996; H -2.096 -2.337 -0.352; H -1.283 -1.828 -2.233; H -2.782 -0.604 -1.364"}}, {"species": "RhCp(PH3)", "name": "(cyclopentadienyl)(phosphine)rhodium", "formula": "C5H8PRh", "spin": "triplet", "⟨S²⟩_in_ωB97M-V": 2.006, "spins_tried": ["singlet", "triplet"], "electronic_energies_of_other_low_spins_over_this_one_kJ_per_mol": {"broken-symmetry singlet (a mixture of spins, with ⟨S²⟩ = 0.54 in ωB97M-V)": {"ωB97M-V": 11.7, "PBE0-D3(BJ)": 13.8, "r²SCAN-D4": 13.2, "ωB97M(2)": 6.8}}, "starts_relaxed": {"by the learned potential": 82, "by DFT, until clearly higher": 3}, "in_PBE0-D3(BJ)": {"bonds_to_the_centre": [{"ligand": "Cp", "count": 1, "binds": "by 5 of its 5 possible donor atoms", "distances_Å": {"Rh–C": [2.234, 2.256, 2.257, 2.294, 2.294]}, "sum_of_those_bonds'_orders": 1.36, "ligand's_intrinsic_charge_e": -0.44}, {"ligand": "PH3", "count": 1, "distances_Å": {"Rh–P": 2.241}, "bond_order": 0.7, "relaxed_force_constant_N_per_m": 173, "ligand's_intrinsic_charge_e": 0.14}], "angles_degrees": {"Cp–Rh–P": [139]}, "centre's_charge_e": {"intrinsic": 0.3, "Bader": 0.16}, "centre's_intrinsic_spin_population": 1.44, "dipole_moment_D": 1.43, "highest_filled_level_eV": -4.89, "orbital_gap_eV": 3.02, "zero_point_energy_kJ_per_mol": 290.4, "entropy_at_298_K_J_per_mol_K": 389, "strongest_harmonic_infrared_bands_[cm⁻¹,km/mol]": [[346, 22], [790, 82], [1030, 264], [2405, 148], [2431, 66]], "atoms_Å": "Rh 0.000 0.000 0.000; C -0.856 -1.346 -1.649; C -1.022 0.013 -2.011; C 0.268 0.600 -2.135; C 1.231 -0.408 -1.847; C 0.537 -1.607 -1.547; H -1.649 -2.058 -1.482; H -1.964 0.513 -2.177; H 0.480 1.614 -2.436; H 2.303 -0.285 -1.865; H 0.989 -2.552 -1.290; P -0.320 -0.901 2.027; H -1.381 -0.506 2.880; H 0.673 -0.885 3.037; H -0.582 -2.288 2.090"}}, {"species": "CO", "name": "carbon monoxide", "formula": "CO", "smiles": "[C-]#[O+]", "spin": "singlet"}], "notes_on_the_results": {"doubts": ["ωB97M-V's reaction energy is 26 kJ/mol below CCSD(T)'s 253 (both electronic), so the main value is unsure.", "By the learned potential, RhCp(PH3) has a rearranged form, with 1 P–H bond broken, that is about 41 kJ/mol lower. The values are for the intact form."]}, "run_times": ["search over shapes, conformers and spins, with the learned potential OrbMol-v2, 3 runs (2 to 17 atoms): 11 to 172 s each on 4 vCPUs (AMD EPYC, Intel Xeon).", "PBE0-D3(BJ) relaxations and vibrations, in the DFT code, 2 runs (15 to 17 atoms): 631 to 909 s each on 8 vCPUs (AMD EPYC).", "single points in four functionals, with PBE0's charges and bond orders, in the DFT code, 3 runs (15 to 17 atoms): 184 to 310 s each on 8 vCPUs (AMD EPYC).", "PBE0-D3(BJ) relaxations and vibrations, in the DFT code (2 atoms): 6 s on 4 vCPUs (AMD EPYC).", "single points in four functionals, with PBE0's charges and bond orders, in the DFT code (2 atoms): 9 s on 4 vCPUs (AMD EPYC).", "PBE0 single points without and with spin–orbit coupling, in the DFT code (17 atoms): 15 s on 8 vCPUs (AMD EPYC).", "CCSD(T) in a triple-zeta basis, and MP2 in a quadruple-zeta one, in the DFT code (17 atoms): 626 s on 16 vCPUs (AMD EPYC).", "PBE0 single points without and with spin–orbit coupling, in the DFT code, 2 runs (2 to 15 atoms): 3 to 136 s each on 4 vCPUs (AMD EPYC).", "CCSD(T) in a triple-zeta basis, and MP2 in a quadruple-zeta one, in the DFT code, in which at least one calculation stopped for want of memory (15 atoms): 431 s on 16 vCPUs (AMD EPYC).", "CCSD(T) in a triple-zeta basis, and MP2 in a quadruple-zeta one, in the DFT code (15 atoms): 1,043 s on 32 vCPUs (AMD EPYC).", "CCSD(T) in a triple-zeta basis, and MP2 in a quadruple-zeta one, in the DFT code (2 atoms): 3 s on 4 vCPUs (AMD EPYC).", "PBE0-D3(BJ) single points of the two unrelaxed fragments, in the DFT code (15 atoms): 16 s on 4 vCPUs (AMD EPYC)."]}